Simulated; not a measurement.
{"formula": "W2Ni21B6", "space_group": "Fm-3m", "property": "Bader charges", "method": {"name": "r²SCAN, with Bader's analysis of the density", "program": "our DFT code", "known_error": "In our tests on over 100 crystals, our DFT code's and VASP's mean charges of an element differed by 0.01 e in the median, and by about 0.3 e at most, in perchlorates, where our DFT code's match a calculation with all the electrons."}, "notes": ["Sites are numbered by element in the order of the structure's list, and are given only where an element's atoms differ by 0.05 e or more.", "A Bader charge is not an oxidation state: in a salt it's usually smaller, and in an alloy it also counts how the atoms share the space.", "Our own script averages the atoms' charges, and gives any maximum of the density on a bond between two like atoms of a non-metal or metalloid to those atoms.", "Electrons between the atoms, as in an electride, count as an atom's unless the density has a maximum there.", "The values leave out spin–orbit coupling."], "values": {"mean_charges_e": {"W": 0.91, "Ni": -0.01, "B": -0.27}, "charges_of_unlike_sites_e": {"Ni1": 0.19, "Ni2": -0.02, "Ni3": -0.02}, "mean_basin_volumes_Å3": {"W": 14.2, "Ni": 10.0, "B": 7.0}}, "structure": {"cell": {"a": 10.388}, "sites": [["W", "8c", 0.25, 0.25, 0.25], ["Ni", "4a", 0, 0, 0], ["Ni", "32f", 0.3831, 0.3831, 0.3831], ["Ni", "48h", 0, 0.1706, 0.1706], ["B", "24e", 0.2673, 0, 0]], "relaxed_in": "r²SCAN", "starting_structure": "a calculated one from the Alexandria database"}, "ground_state": {"method": "r²SCAN", "program": "our DFT code", "energy_above_hull_meV_per_atom": 0, "magnetic_order": "none"}, "run_times": {"this_property": ["Our DFT code, r²SCAN single point with Bader charges (29 atoms, 7×7×7 k-mesh): 63 s on 16 vCPUs (Intel Xeon)."]}}